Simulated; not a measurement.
{"formula": "LaRu4Sb12", "space_group": "Im-3", "property": "the elastic constants, and the bulk, shear and Young's moduli", "method": {"name": "small strains, starting from the crystal as relaxed in AM05", "program": "VASP 6.6.1", "run_in": "AM05", "as_run": ["VASP strained the relaxed crystal, in AM05."], "in_general": "The cell is strained slightly along each independent direction, its atoms are relaxed, and the elastic constants are read from the stresses, in the ground state's own method and magnetic order. The moduli are Hill's means for a dense polycrystal at 0 K. They say how a perfect crystal gives at first, and nothing of when it yields or breaks. Our DFT code, VASP or ABINIT gives the forces and stresses, and our own scripts fit the constants to them. Outside our DFT code they also relax the atoms, and they correct VASP's stress for its cutoff."}, "notes": ["VASP strained the relaxed crystal, in AM05."], "structure": {"cell": {"a": 9.258}, "sites": [["La", "2a", 0, 0, 0], ["Ru", "8c", 0.25, 0.25, 0.25], ["Sb", "24g", 0, 0.1588, 0.3406]], "relaxed_in": "AM05", "starting_structure": "a calculated one from the Materials Project"}, "values": {"bulk_modulus_in_GPa": 106, "shear_modulus_in_GPa": 54, "Young's_modulus_in_GPa": 138}, "notes_on_the_results": {"notes": ["Elastic constants in GPa (atoms relaxed under strains of about 2%): C₁₁ = 210, C₁₂ = 53.9, C₄₄ = 41.8.", "A polycrystal, by Hill's mean: bulk modulus 106 GPa, shear modulus 53.9 GPa, Young's modulus 138 GPa, Poisson's ratio 0.28."]}, "run_times": {"this_calculation": ["The learned potential PET-OMat, finite-difference Hessian to precondition DFT's relaxation, 2 runs (17 atoms): 11 to 13 s each on 4 vCPUs (AMD EPYC).", "VASP, AM05 relaxation in a fixed cell for the elastic constants, 2 runs (17 atoms, 7×7×7 k-mesh): 33 min (3 steps) and 46 min (7 steps) on 32 vCPUs.", "Together these used 42 vCPU-hours."]}}